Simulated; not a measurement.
{"formula": "MgZnS2", "space_group": "I-42d", "property": "refractive index and optical absorption", "method": {"name": "r²SCAN by independent particles, moved to HSE06's gap, without excitons, local fields, phonons or spin–orbit coupling", "program": "dft", "known_error": "In our tests on 54 crystals with direct gaps over 1.2 eV, it missed the refractive index measured below the gap by 3% on average, while Abbe numbers were about a quarter too high, and absorption near the edge was often only half the measured."}, "notes": ["The onsets share the error of HSE06's gap. In our tests on 150 semiconductors to which it gave 1 to 4 eV, HSE06 missed the measured gap by 0.3 eV on average, and was up to about 1 eV too narrow in ionic ones.", "The remaining notes are on the crystal's structure and ground state.", "The gap in r²SCAN is typically 20 to 30% too narrow, by our tests."], "structure": {"cell": {"a": 5.538, "c": 11.008}, "sites": [["Mg", "4a", 0, 0, 0], ["Zn", "4b", 0, 0, 0.5], ["S", "8d", 0.2652, 0.25, 0.125]], "relaxed_in": "r²SCAN", "starting_structure": "a calculated one from the Alexandria database"}, "values": {"refractive_index_at_long_wavelengths": 2.12, "electronic_permittivity": 4.49, "refractive_index_at_589_nm": 2.19, "refractive_index_at_589_nm_by_polarisation": {"across c": 2.19, "along c": 2.2}, "birefringence_at_long_wavelengths": 0.007, "birefringence_at_589_nm": 0.008, "abbe_number": 22, "onset_of_direct_absorption_at_1_per_μm_eV": 3.96, "onset_above_band_gap_eV": 0.02, "onset_of_direct_absorption_at_10_per_μm_eV": 4.95, "direct_absorption_at_589_nm_per_μm": 0, "efficiency_of_an_ideal_solar_cell_0.5_μm_thick_by_direct_absorption_percent": 0.0}, "ground_state": {"method": "r²SCAN", "program": "dft", "energy_above_hull_meV_per_atom": 27, "magnetic_order": "none"}, "notes_on_the_results": {"notes": ["Every transition is moved up by 0.54 eV, which makes the least direct gap 3.94 eV, as in HSE06. That is also its band gap.", "The transition across r²SCAN's least direct gap, at Γ, is allowed: its Kane energy 2|p|²/m is 10.92 eV, as a mean over polarisations. That is summed over the 3 transitions within about 0.03 eV of the lowest.", "The polarisations' onsets lie close together: their spread, from where one reaches 1 per μm to where all do, is 0.01 eV.", "Up to 11 eV, the mean ε₂, smoothed by 0.1 eV, has peaks of 9.8 at 6.8 eV and 9.5 at 8.9 eV."]}, "run_times": {"this_property": ["HSE06 single point with band energies (8 atoms, 32 k-points, bands at 1 k-point): 8 s on 16 vCPUs (AMD EPYC).", "r²SCAN single point with independent-particle optics (8 atoms, 5×5×5 k-mesh, 67 bands, k·p interpolation between the k-points): 30 s on 4 vCPUs (AMD EPYC).", "r²SCAN single point with independent-particle optics (8 atoms, 5×5×5 k-mesh, 1 k-point for the optics, 16 empty bands): 12 s on 4 vCPUs (AMD EPYC).", "Together these used 4.9 vCPU-minutes."]}}